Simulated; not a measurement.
{"formula": "CaCo3Si2", "space_group": "Imma", "property": "altermagnetism and spin splitting", "method": {"name": "r²SCAN", "program": "dft", "known_error": "Its classing of a given order agreed with a second analysis for all 137 antiferromagnets in our tests, so it is as sure as the calculated order and structure."}, "notes": ["The remaining notes are on the crystal's structure and ground state.", "r²SCAN puts the magnetic metals Cr, Fe and Co too low in energy beside many of their compounds, so one that has been made can seem unstable, most of all where that element is among its competing phases.", "r²SCAN can give a metal moments that are too large, or that the real one lacks, and can choose the wrong order."], "structure": {"cell": {"a": 6.662, "b": 9.212, "c": 5.302}, "sites": [["Ca", "4e", 0, 0.25, 0.7213], ["Co", "4c", 0.25, 0.25, 0.25], ["Co", "8f", 0.2855, 0, 0], ["Si", "8h", 0, 0.0746, 0.1968]], "relaxed_in": "r²SCAN", "starting_structure": "a calculated one, made by putting other elements into a structure from the Materials Project or the Crystallography Open Database and relaxing it with the learned potential PET-OMat"}, "values": {"is_altermagnet": false, "largest_spin_moment_within_a_sphere_μB": 0.94, "best_other_order_less_best_altermagnet_meV_per_magnetic_atom": -78}, "ground_state": {"method": "r²SCAN", "program": "dft", "energy_above_hull_meV_per_atom": 52, "magnetic_order": "antiferromagnetic"}, "notes_on_the_results": {"notes": ["In the calculated order, spins are parallel out to 3.33 Å, and opposed in 2/3 of the Co1–Co1 pairs at 5.31 Å and in 2/3 at 6.27 Å. An element's sites are numbered as they come in the structure. The real crystal's pattern can be another.", "It isn't an altermagnet, since a translation takes one spin's atoms to the other's, which makes the two spins' bands the same at every k-point. Of the orders that were searched, the best altermagnet lies 78 meV per magnetic atom higher. That compares the best order of each sort on the structure and k-points of the search's rougher runs, and so leaves out what each gains by relaxing."]}}